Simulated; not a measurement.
{"property": "core-level binding energies and their shifts (XPS)", "surface": "bare hexagonal La₂O₃(0001)", "species": "What this step leaves on the surface.", "step": "Dissociative adsorption, on bare hexagonal La₂O₃(0001): HfCl₄ dissociates at its bond to Cl", "equation": "HfCl₄ → HfCl₃* + Cl*", "notation": "A star marks what is bound to the surface.", "molecules": ["HfCl₄, hafnium tetrachloride"], "structure_from": "r²SCAN+rVV10 in our DFT code relaxed it, after a search with a learned potential. In that functional the step's energy is -3.07 eV, where a negative one is downhill. That doesn't show that the step occurs, and the product may have lower forms.", "series": ["Core levels after a step on several surfaces: HfCl₄ dissociates at its bond to Cl, changing the surface", "Core levels after a step on bare hexagonal La₂O₃(0001): MCl₄ dissociates at its bond to Cl, changing the central atom M", "Core levels after a step on bare hexagonal La₂O₃(0001): HfL₄ dissociates at its bond to L, changing the ligand L"], "slab": "The slab was cut from the bulk crystal, with 2 layers of five planes, of which the lowest is held. Its back is bare and relaxed. Here its cell has 54 O, 36 La, Hf and 4 Cl in all, on 1.20 nm², which makes 0.83 of the added species per nm².", "definition": "A binding energy is the energy that takes one electron out of that atom's core shell, with the other electrons relaxed and the nuclei held, as in the main line of an X-ray photoelectron spectrum (XPS). It counts from the clean face's vacuum level, with the substrate's own lines held where they are on the clean face, as spectra are aligned in practice. A measured spectrum counts from the sample's Fermi level, and so lies several eV lower, so it's the distances between the lines here, the substrate's included, that compare with one. A shift is this line less the other, so that a positive one is a higher binding energy. Its initial-state part is the change in the depth of the shell's Kohn–Sham level without a hole, and its final-state part is the rest, which is negative where the hole is better screened. Satellites, multiplets and vibrations are left out.", "method": "Plane-wave PAW DFT in VASP 6.6.1, in r²SCAN, HSE06 and PBEsol, all on that one structure, with a cutoff of 450 eV, real-space projectors, Gaussian smearing of 0.05 eV, the Γ point, and the Coulomb kernel cut off across the vacuum. The PAW files are O, La, Hf_sv_GW and Cl_GW. Each energy is the difference of two self-consistent total energies, with and without the hole (ΔSCF). The hole is spherical and has no spin, and the rest of the core is frozen. The runs have no spin. The electron leaves the slab. Our own classical correction turns the thin slab, with a hole in every cell, into a thick solid with one hole. It treats the hole as a charge in a layered dielectric (after Komsa and Pasquarello, Phys. Rev. Lett. 110, 095505, 2013), whose permittivity is the slab's own answer to a field in r²SCAN. With a hole the bands' fillings are held, with few or no empty bands, so VASP's warnings of too few bands and of their order are expected. The energy is minimised until a step gains under 3 meV, or for at most 16 steps (twice, if those still gain over 30), in PBEsol from the ground state's orbitals, and then in each other functional from the last one's. That aims at the state which grows out of the ground state, though where the hole pulls an empty level down, electrons can drift into it. Charges are Bader's, from critic2, and count the hole's own. They're only a rough guide to a shift, since a hole makes its atom's basin swell, and the border between two atoms of one element moves easily. So a species' gain of Bader electrons overstates what the hole draws from the slab, most of all where its atom is bonded to the surface. A bond here is a distance within about 0.4 Å of the sum of two covalent radii.", "scale": "The calculation gives only differences, so each functional is made to match one measured line of each element, which no shift depends on: Hf 4f7/2 at 14.2 eV from the Fermi level in hafnium (as given by the X-Ray Data Booklet), with HSE06 made to match r²SCAN on HfCl4 gas instead; Cl 2p3/2 at 207.39 eV in HCl gas (as given by Beach, 1985); O 1s at 539.9 eV in H2O gas (as given by Ozaki et al., 2016). ", "known_errors": "Our lab check was on OH, water and small molecules on oxides, half of them on TiO₂. r²SCAN missed 14 measured shifts between two lines of one element in one sample by 0.30 eV on average, or 11% of their mean size (HSE06 by 0.31 eV and PBEsol by 0.29 eV), and by 1.1 at most, and had the right sign in 14 of the 14 of 0.2 eV or more. It missed 4 distances between lines of unlike elements by 0.34 eV on average, or 0.16% (HSE06 by 0.26 eV and PBEsol by 0.53 eV), and by 0.5 at most. That met our own marks. It had no case like this one, with such a species on this sort of substrate, so these values' errors may be larger. A transition metal's own line in a compound is less sure: r²SCAN missed 6 measured shifts of Ti, Cr, Fe and Co between gases by 0.45 eV on average, or 18% (HSE06 by 0.30 eV). The scale of Hf is set in a metallic crystal, and carries over to other materials less well. On such scales r²SCAN's binding energies of gases were off from measurements by -0.1 to +0.1 eV for Sn, -1.2 to -0.3 eV for Ti, -1.1 to -0.3 eV for Cr, +0.3 to +0.4 eV for Fe and +0.2 to +0.9 eV for Co (at most 0.3%), and no other element was tested. A distance between such a line and another element's has that error too, and shifts between like compounds should be surer. On the molecules by which we chose the PAW files, r²SCAN's shifts differed on average from those of all-electron PySCF, whose whole core relaxes, by 0.04 eV for Hf (2%; 3 molecules; 0.25 eV in the final-state part alone), 0.09 eV for Cl (3%; 7 molecules; 0.03 eV in the final-state part alone) and 0.03 eV for O (2%; 8 molecules; 0.05 eV in the final-state part alone). In tests on a few insulators and semiconductors, a line moved by 0.03 eV on average and 0.16 at most with the holes twice as far apart, at the same coverage (21 holes, in PBEsol); by 0.03 eV on average and 0.10 at most with a thicker slab (9 holes, in PBEsol); by 0.01 eV on average and 0.08 at most with a finer k-mesh (15 holes, in PBEsol); by 0.03 eV on average and 0.13 at most with a cutoff of 600 eV and exact projectors (9 holes, in r²SCAN). Between our thin slabs of one compound, the distance of the substrate's own lines from each other varies by up to about 0.4 eV (0.7 in SrTiO₃). No shift of a surface species from a free molecule was checked against measurements, and such a one also has the error of the face's vacuum level. The lines are for this coverage, and include the field of the species in the other cells. In three PBEsol tests outside metals, a quarter of the coverage moved a line by 0.14 to 0.37 eV, or 14 to 27% of the species' change to the vacuum level. A line also depends on its structure: bonds 0.02 Å shorter moved one molecule's Hf 4f by 0.22 eV.", "doubts_on_the_structure": ["Each line's atom is described by its bonds in the structure that was used."], "not_calculated": "La's line, which charge transfer splits in two.", "substrate": {"about": "Its own lines are of a hole on one atom near the clean slab's middle, which is only 5 Å under its outermost atoms, moved by their initial-state shifts to the mean of that element's atoms there.", "doubt": "The energy of the hole in O was slow to settle, so such a line, and the shifts from it, are less sure.", "binding_energy_eV": {"O 1s": {"r²SCAN": 533.14, "HSE06": 533.09, "PBEsol": 533.43}}, "electronic_permittivity_in_the_slab's_middle_in_r²SCAN": 4.3, "change_of_the_vacuum_level_from_the_clean_face's_in_r²SCAN_eV": 1.52}, "lines": [{"line": "Hf 4f7/2", "atom": "Hf1", "which_is": "Hf in Cl3Hf, bonded to 3 Cl, and to 2 O of the surface", "atoms_like_it_with_itself": 1, "bond_lengths_ang": {"Cl": [2.38, 2.43, 2.63], "surface O": [1.91, 1.99]}, "height_over_the_clean_face's_outermost_heavy_atom_ang": 2.0, "doubt": "Its energy was slow to settle, as La₂O₃'s is without a hole too, and so is a little less sure.", "binding_energy_eV": {"r²SCAN": 20.8, "HSE06": 20.85, "PBEsol": 20.46}, "shifts": [{"from": "free HfCl4's Hf bonded to 4 Cl", "eV": {"r²SCAN": -3.47, "HSE06": -3.42, "PBEsol": -3.43}, "initial-state_part_in_r²SCAN_eV": -2.35, "final-state_part_in_r²SCAN_eV": -1.12}], "in_r²SCAN": {"bader_charge_without_and_with_the_hole_e": [2.41, 2.47], "species'_gain_of_bader_electrons_with_the_hole": 0.49, "correction_for_the_hole's_images_already_included_eV": 3.17}}, {"line": "Cl 2p3/2", "atom": "Cl2", "which_is": "Cl, bonded to 3 La of the surface", "atoms_like_it_with_itself": 1, "bond_lengths_ang": {"surface La": [2.88, 3.01, 3.1]}, "height_over_the_clean_face's_outermost_heavy_atom_ang": 1.5, "doubt": "Its energy was slow to settle, as La₂O₃'s is without a hole too, and so is a little less sure.", "binding_energy_eV": {"r²SCAN": 202.44, "HSE06": 202.47, "PBEsol": 202.51}, "shifts": [{"from": "free HfCl4's Cl bonded to Hf", "eV": {"r²SCAN": -3.69, "HSE06": -3.68, "PBEsol": -3.63}, "initial-state_part_in_r²SCAN_eV": -2.44, "final-state_part_in_r²SCAN_eV": -1.25}], "in_r²SCAN": {"bader_charge_without_and_with_the_hole_e": [-0.75, 0.01], "species'_gain_of_bader_electrons_with_the_hole": 0.19, "correction_for_the_hole's_images_already_included_eV": 3.04}}, {"line": "Cl 2p3/2", "atom": "Cl3", "which_is": "Cl in Cl3Hf, bonded to Hf, and to 2 La of the surface", "atoms_like_it_with_itself": 1, "bond_lengths_ang": {"Hf": [2.63], "surface La": [3.06, 3.36]}, "height_over_the_clean_face's_outermost_heavy_atom_ang": 1.8, "doubt": "Its energy was slow to settle, as La₂O₃'s is without a hole too, and so is a little less sure.", "binding_energy_eV": {"r²SCAN": 203.23, "HSE06": 203.29, "PBEsol": 203.21}, "shifts": [{"from": "free HfCl4's Cl bonded to Hf", "eV": {"r²SCAN": -2.89, "HSE06": -2.86, "PBEsol": -2.92}, "initial-state_part_in_r²SCAN_eV": -1.65, "final-state_part_in_r²SCAN_eV": -1.24}], "in_r²SCAN": {"bader_charge_without_and_with_the_hole_e": [-0.75, 0.0], "species'_gain_of_bader_electrons_with_the_hole": 0.17, "correction_for_the_hole's_images_already_included_eV": 3.13}}, {"line": "Cl 2p3/2", "atom": "Cl4", "which_is": "Cl in Cl3Hf, bonded to Hf, and to La of the surface", "atoms_like_it_with_itself": 1, "bond_lengths_ang": {"Hf": [2.43], "surface La": [3.02]}, "height_over_the_clean_face's_outermost_heavy_atom_ang": 2.2, "doubt": "Its energy was slow to settle, as La₂O₃'s is without a hole too, and so is a little less sure.", "binding_energy_eV": {"r²SCAN": 203.39, "HSE06": 203.45, "PBEsol": 203.39}, "shifts": [{"from": "free HfCl4's Cl bonded to Hf", "eV": {"r²SCAN": -2.74, "HSE06": -2.7, "PBEsol": -2.75}, "initial-state_part_in_r²SCAN_eV": -1.56, "final-state_part_in_r²SCAN_eV": -1.18}], "in_r²SCAN": {"bader_charge_without_and_with_the_hole_e": [-0.68, 0.04], "species'_gain_of_bader_electrons_with_the_hole": 0.21, "correction_for_the_hole's_images_already_included_eV": 3.17}}, {"line": "Cl 2p3/2", "atom": "Cl5", "which_is": "Cl in Cl3Hf, bonded to Hf", "atoms_like_it_with_itself": 1, "bond_lengths_ang": {"Hf": [2.38]}, "height_over_the_clean_face's_outermost_heavy_atom_ang": 4.3, "doubt": "Its energy was slow to settle, as La₂O₃'s is without a hole too, and so is a little less sure.", "binding_energy_eV": {"r²SCAN": 202.72, "HSE06": 202.79, "PBEsol": 202.72}, "shifts": [{"from": "free HfCl4's Cl bonded to Hf", "eV": {"r²SCAN": -3.41, "HSE06": -3.36, "PBEsol": -3.42}, "initial-state_part_in_r²SCAN_eV": -2.5, "final-state_part_in_r²SCAN_eV": -0.91}], "in_r²SCAN": {"bader_charge_without_and_with_the_hole_e": [-0.67, 0.09], "species'_gain_of_bader_electrons_with_the_hole": 0.26, "correction_for_the_hole's_images_already_included_eV": 3.48}}, {"line": "O 1s", "atom": "O6", "which_is": "surface O bonded to 3 La, and to Hf of the species", "atoms_like_it_with_itself": 1, "bond_lengths_ang": {"La": [2.43, 2.47, 2.74], "species Hf": [1.99]}, "height_over_the_clean_face's_outermost_heavy_atom_ang": 0.5, "doubt": "Its energy was slow to settle, as La₂O₃'s is without a hole too, and so is a little less sure.", "binding_energy_eV": {"r²SCAN": 534.18, "HSE06": 534.22, "PBEsol": 534.34}, "shifts": [{"from": "the substrate's own line", "eV": {"r²SCAN": 1.04, "HSE06": 1.13, "PBEsol": 0.91}, "initial-state_part_in_r²SCAN_eV": 0.72, "final-state_part_in_r²SCAN_eV": 0.32}], "in_r²SCAN": {"bader_charge_without_and_with_the_hole_e": [-1.34, -0.82], "correction_for_the_hole's_images_already_included_eV": 3.02}}, {"line": "O 1s", "atom": "O7", "which_is": "surface O bonded to 2 La, and to Hf of the species", "atoms_like_it_with_itself": 1, "bond_lengths_ang": {"La": [2.54, 2.69], "species Hf": [1.91]}, "height_over_the_clean_face's_outermost_heavy_atom_ang": 0.9, "doubt": "Its energy was slow to settle, as La₂O₃'s is without a hole too, and so is a little less sure.", "binding_energy_eV": {"r²SCAN": 534.37, "HSE06": 534.39, "PBEsol": 534.48}, "shifts": [{"from": "the substrate's own line", "eV": {"r²SCAN": 1.23, "HSE06": 1.29, "PBEsol": 1.05}, "initial-state_part_in_r²SCAN_eV": 0.91, "final-state_part_in_r²SCAN_eV": 0.32}], "in_r²SCAN": {"bader_charge_without_and_with_the_hole_e": [-1.29, -0.78], "correction_for_the_hole's_images_already_included_eV": 3.06}}, {"line": "O 1s", "atom": "O8", "which_is": "surface O bonded to 5 La", "atoms_like_it_with_itself": 1, "bond_lengths_ang": {"La": [2.35, 2.39, 2.48, 2.89, 3.02]}, "height_over_the_clean_face's_outermost_heavy_atom_ang": -2.0, "doubt": "Its energy was slow to settle, as La₂O₃'s is without a hole too, and so is a little less sure.", "binding_energy_eV": {"r²SCAN": 532.97, "HSE06": 532.91, "PBEsol": 533.22}, "shifts": [{"from": "the substrate's own line", "eV": {"r²SCAN": -0.17, "HSE06": -0.18, "PBEsol": -0.21}, "initial-state_part_in_r²SCAN_eV": -0.11, "final-state_part_in_r²SCAN_eV": -0.06}], "in_r²SCAN": {"bader_charge_without_and_with_the_hole_e": [-1.37, -0.85], "correction_for_the_hole's_images_already_included_eV": 2.79}}, {"line": "O 1s", "atom": "O9", "which_is": "surface O bonded to 4 La", "atoms_like_it_with_itself": 3, "bond_lengths_ang": {"La": [2.3, 2.32, 2.39, 2.68]}, "height_over_the_clean_face's_outermost_heavy_atom_ang": -0.8, "doubt": "Its energy was slow to settle, as La₂O₃'s is without a hole too, and so is a little less sure.", "binding_energy_eV": {"r²SCAN": 533.06, "HSE06": 533.04, "PBEsol": 533.33}, "shifts": [{"from": "the substrate's own line", "eV": {"r²SCAN": -0.08, "HSE06": -0.05, "PBEsol": -0.1}, "initial-state_part_in_r²SCAN_eV": -0.23, "final-state_part_in_r²SCAN_eV": 0.15}], "in_r²SCAN": {"bader_charge_without_and_with_the_hole_e": [-1.35, -0.84], "range_of_the_like_atoms'_initial-state_shifts_from_this_one_eV": [-0.1, 0.01], "correction_for_the_hole's_images_already_included_eV": 2.84}}], "agreement_of_the_functionals": {"shifts_whose_sign_they_agree_on": 8, "shifts_whose_sign_they_disagree_on": 0, "other_shifts_within_0.1_eV_of_zero_in_one_or_more": 1, "their_mean_span": "0.09 eV, or 4% of the shifts' mean size"}, "clean_face's_top_atoms'_binding_energies_in_r²SCAN_eV": ["O bonded to 3 La, 0.0 Å deep: 533.11", "O bonded to 6 La, 2.1 Å deep: 532.89"], "structure": {"about": "In Å, with z along the outward normal. The atoms with lines are numbered, and the rest of the species and the slab's nearest atoms follow.", "cell_ang": [[11.786, 0.0, 0.0], [-5.893, 10.207, 0.0], [0.0, 0.0, 25.0]], "atoms": ["Hf1 0.00 0.00 0.00", "Cl2 -2.80 -4.18 -0.45", "Cl3 1.96 1.75 -0.23", "Cl4 -2.29 -0.79 0.20", "Cl5 0.50 -0.08 2.32", "O6 -0.61 1.16 -1.50", "O7 0.78 -1.35 -1.10", "O8 1.04 2.25 -4.01", "O9 1.38 4.73 -2.76", "La -0.51 3.43 -2.47", "La -4.49 -3.17 -2.55", "La 1.59 0.26 -2.88", "La -0.47 1.32 -5.61", "La -2.36 -6.43 -2.39", "La -2.57 0.25 -2.62", "La 1.51 4.72 -5.44", "La -0.57 -3.28 -2.40", "O -6.63 -4.06 -4.05", "O -2.06 -4.58 -3.96", "O 3.61 1.47 -2.92", "O -0.44 3.68 -6.20", "La 3.50 1.38 -5.54", "O 1.60 0.24 -6.22", "O -0.33 -5.50 -1.79", "O -2.29 2.38 -3.93", "O -0.19 -0.80 -4.14", "O -2.48 -2.03 -2.91", "O 3.43 3.60 -6.15"]}, "run_times": ["the ground state of a slab in VASP, in PBEsol and then r²SCAN and then HSE06, with its answer to a field (95 atoms): 5,956 s on 16 vCPUs (AMD EPYC).", "a core hole of a slab in VASP, in PBEsol and then r²SCAN and then HSE06, 9 runs (95 atoms): 1,604 to 3,478 s each on 16 vCPUs (AMD EPYC, Intel Xeon)."]}